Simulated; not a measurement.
{"formula": "V3CrIr4", "space_group": "Cmmm", "property": "magnetic moments under pressure", "method": {"name": "r²SCAN, from cells of slightly less and more volume with the shape and atoms relaxed, at 0 K", "program": "dft", "known_error": "In our tests of r²SCAN on three strongly magnetic metals, the net moment's fall with pressure was within 12% of the measured one in two of them, but three times too small in YFe₂, and in 29 crystals whose d ln m/d ln V was 1 or more, another meta-GGA found no magnetic order in half, and typically differed by a factor of two in the rest."}, "notes": ["The values leave out spin–orbit coupling.", "The remaining notes are on the crystal's structure and ground state.", "r²SCAN puts the magnetic metals Cr, Fe and Co too low in energy beside many of their compounds, so one that has been made can seem unstable, most of all where that element is among its competing phases.", "r²SCAN can give a metal moments that are too large, or that the real one lacks, and can choose the wrong order."], "values": {"log_moment_slope_with_log_volume": 3.7, "hydrostatic_bulk_modulus_GPa": 259}, "structure": {"cell": {"a": 7.184, "b": 7.777, "c": 3.918}, "sites": [["V", "2a", 0, 0, 0], ["V", "4j", 0, 0.2755, 0.5], ["Cr", "2b", 0.5, 0, 0], ["Ir", "4e", 0.25, 0.25, 0], ["Ir", "4h", 0.2309, 0, 0.5]], "relaxed_in": "r²SCAN", "starting_structure": "a calculated one, made by putting other elements into a structure from the Materials Project or the Crystallography Open Database and relaxing it with the learned potential PET-OMat"}, "ground_state": {"method": "r²SCAN", "program": "dft", "energy_above_hull_meV_per_atom": 24, "magnetic_order": "ferrimagnetic"}, "notes_on_the_results": {"notes": ["With 2% less and more volume (steps of 0.02 in ln V), and the shape and atoms relaxed, in the same magnetic order, the pressure changes by +5.45 and −4.92 GPa, which is a bulk modulus of 259 GPa. Each 1% of volume changes a by 0.30%, b by 0.36% and c by 0.34%.", "The integral of the spin density's size, which is 0.68 μB per atom, changes by −7.36% when squeezed and by +7.45% when stretched, so d ln m/d ln V is 3.70. The net moment changes by −0.022 and +0.027 μB per formula unit."]}, "run_times": {"this_property": ["r²SCAN relaxation in a fixed cell, 8 runs (8 atoms, 784 k-points, spin-polarised): from 28 s (1 step) to 43 s (4 steps) on 16 vCPUs (AMD EPYC), summing to 4.6 min."]}}